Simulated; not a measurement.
{"step": "H in the O vacancy → the vacancy + H on a nearby anion, in a cell of charge +1", "site": "a vacancy of O", "place": "1.2 Å into the amorphous InGaZnO₄ from interface 2, amorphous InGaZnO₄ over amorphous SiO₂", "stack": "amorphous SiO₂ on amorphous InGaZnO₄", "series": ["the reactions of one O vacancy (at O92, a vacancy of O) in a stack of amorphous SiO₂ on amorphous InGaZnO₄, by the reagent", "the step H in the O vacancy → the vacancy + H on a nearby anion, in a cell of charge +1, at the O vacancy of amorphous InGaZnO₄ in a stack of amorphous SiO₂ on amorphous InGaZnO₄, by its depth at interface 2, amorphous InGaZnO₄ over amorphous SiO₂"], "model": "The clean cell has 245 atoms and is 11.0 × 11.0 Å in the plane. It repeats 14 Å of amorphous InGaZnO₄ and 12 Å of amorphous SiO₂, with no vacuum. The periodic stack has 14 Å of amorphous InGaZnO₄ and 12 Å of amorphous SiO₂, with two abrupt interfaces and no hydrogen. Both glasses were melted and quenched together, with walls to keep their cations from mixing, on the learned potential NEP89, and then annealed on the learned potential PET-MAD, while a restraint kept the layers from polarising along the normal. This one was chosen from 8 that r²SCAN relaxed, by their energies, gaps, built-in fields and odd coordinations. r²SCAN aged it by keeping whichever of 644 local disturbances lowered it, and relaxed its atoms and its period at a fixed area. The disorder of so small a cell leaves a built-in field of about 0.6 V/nm in the amorphous SiO₂, in r²SCAN. It is one model of many possible local structures.", "method": "Plane-wave PAW DFT in our DFT code, with waves that fade out about a cutoff of 510 eV and end at 561, the one k-point (¼, ¼, ¼) and 0.01 eV of Gaussian smearing. A model of springs sketched routes for this step, with its possible partners and the sides from which they meet. A learned potential followed those, and proposed 4 routes. The meta-GGA r²SCAN took a single point at each one's top, and relaxed the ends of each, with all atoms free in a fixed lattice. It ran a climbing-image nudged elastic band of five inner images on 2 of them, and the one with about the lowest top is given, with a preference for the named bonds and for low ends. The screened hybrid HSE06 then relaxed that route's ends and band again. The values in the double range-separated hybrid HISS are single points on HSE06's structures. A charge's periodic images are removed by this study's own solution of Komsa and Pasquarello's model for layered dielectrics. A band edge is the bulk's in the same functional, lined up by the potential in its layer. Every functional's start, top and end were solved with a search for lower electronic states. This is one step at one site of one model, and another mechanism can be lower. The energies have no vibrations, tunnelling or temperature.", "known_errors": "Against 10 measured activation energies of H₂'s reaction with dangling bonds and of the H's loss, with zero-point terms, HSE06 was 0.35 eV off on average (16% of their size). That missed our marks, but beat predicting no change between like cases. The others' mean misses were: HISS 0.36 eV (17%), r²SCAN 0.39 eV (18%). At the Si and Ge of a channel, its barriers counted from H₂ in the gas were on average 0.33 eV too low (21%), and its energies to free an H atom 0.48 eV too high (18%). Some of the measured barriers count from H₂ dissolved in the oxide, which could move that first error by 0.1 eV (6%) either way. Those are all in Si, SiGe, SiC or SiO₂, and no other material's, passivant's or step's energy was checked. In 162 cases drawn at random, a wider search from another seed found a top over 0.1 eV lower in r²SCAN for 11, by up to 1.05 eV (65% of its barrier). In 124 cases, VASP's r²SCAN barrier on the same structures differed by 0.01 eV on average (0.9%).", "notes": ["In r²SCAN another route's end, with the products placed otherwise, lies 0.45 eV under this one's, so the barrier from there is that much higher."], "conventions": "The reaction energy is the end's less the start's. Each is this route's own local minimum, with the reactants or the products side by side, and their lowest form can lie well under it. Atoms keep their numbers in the clean stack, but for added ones and the site's own H, which follow those, and z runs across the layers. Each near atom is given in one periodic image, so a bond may cross the cell's edge. An IAO charge is an atom's charge in our DFT code's intrinsic atomic orbitals. This thin cell's gap is wider than the bulk's, so it can hold a carrier on atoms that it would leave in a thick layer.", "bonds_in_HSE06": {"broken": ["In21–O82", "In34–O103", "In34–O180", "In39–H246"], "formed": ["In34–In39", "O180–H246"]}, "barrier_eV": {"HSE06": 0.95, "HISS": 1.05, "r²SCAN": 1.0}, "reverse_barrier_eV": {"HSE06": 0.93, "HISS": 0.91, "r²SCAN": 0.86}, "reaction_energy_eV": {"HSE06": 0.01, "HISS": 0.14, "r²SCAN": 0.14}, "agreement_of_the_functionals": {"spread_of_the_barrier": "0.10 eV, or 11% of HSE06's barrier", "all_give_the_reaction_energy_one_sign": true}, "paths": {"HSE06": {"distance_along_it_angstrom": [0.0, 2.0, 3.92, 5.85, 7.37, 9.59, 11.42], "uncorrected_energy_eV": [0.0, 0.33, 0.51, 1.05, 0.95, 0.4, 0.03], "lengths_angstrom": {"In21–O82": [2.39, 2.66, 2.96, 3.26, 3.12, 3.09, 2.96], "In34–In39": [3.42, 3.41, 4.12, 4.28, 3.63, 2.98, 2.91], "In34–O103": [2.3, 2.56, 2.8, 3.05, 3.11, 3.04, 2.95], "In34–O180": [2.18, 2.39, 3.02, 3.15, 3.15, 3.07, 3.32], "In34–H246": [2.81, 1.86, 1.72, 1.86, 2.25, 2.71, 3.93], "In39–H246": [1.83, 2.45, 3.21, 2.75, 2.46, 2.71, 2.86], "O180–H246": [2.73, 2.49, 2.51, 1.32, 0.99, 0.97, 1.02]}}, "r²SCAN": {"distance_along_it_angstrom": [0.0, 2.14, 3.93, 5.99, 6.8, 9.24, 11.55], "uncorrected_energy_eV": [0.0, 0.38, 0.55, 1.1, 0.97, 0.73, 0.16], "lengths_angstrom": {"In21–O82": [2.38, 2.61, 2.9, 3.21, 3.12, 2.99, 2.88], "In34–In39": [3.42, 3.44, 4.04, 4.29, 4.11, 3.1, 2.9], "In34–O103": [2.3, 2.54, 2.75, 3.07, 3.1, 3.05, 2.91], "In34–O180": [2.18, 2.36, 2.85, 3.16, 3.15, 3.11, 3.34], "In34–H246": [2.85, 1.87, 1.74, 1.86, 2.16, 2.62, 3.94], "In39–H246": [1.85, 2.58, 3.23, 2.75, 2.58, 2.6, 2.85], "O180–H246": [2.77, 2.56, 2.55, 1.33, 1.03, 0.97, 1.03]}}}, "hydrogen's_vibrations_in_r²SCAN": {"moving_atoms_with_all_others_held": ["H246"], "harmonic_modes_per_cm": {"start": [649, 669, 1314], "top": ["563i", 763, 993], "end": [880, 1321, 2446]}, "zero_point_energy_to_add_eV": {"barrier": {"H": -0.054, "D": -0.038}, "reverse_barrier": {"H": -0.179, "D": -0.127}, "reaction_energy": {"H": 0.125, "D": 0.088}}}, "rates": {"about": "Estimates as (kT/h) exp(−barrier/kT), with any zero-point term above, and with no entropy or tunnelling. They are for atoms that already lie as at that end, so the supply of a reactant isn't in them. A barrier under 0.15 eV has none, nor has a path with no top between its ends, or an end that is held or that lies over a dip. The isotope ratio is from the harmonic partition functions of the modes above. An error of 0.1 eV is a factor of 18 at 125 °C, and of 6 at 400 °C.", "forward at 125 °C": {"log10_per_second": {"HSE06": 1.6, "HISS": 0.3, "r²SCAN": 0.9}, "spread_in_decades": 1.3, "rate_over_that_with_D_for_every_moving_H": 1.8}, "forward at 400 °C": {"log10_per_second": {"HSE06": 6.4, "HISS": 5.7, "r²SCAN": 6.1}, "spread_in_decades": 0.7, "rate_over_that_with_D_for_every_moving_H": 1.5}, "reverse at 125 °C": {"log10_per_second": {"HSE06": 3.4, "HISS": 3.7, "r²SCAN": 4.3}, "spread_in_decades": 0.9, "rate_over_that_with_D_for_every_moving_H": 4.4}, "reverse at 400 °C": {"log10_per_second": {"HSE06": 7.5, "HISS": 7.7, "r²SCAN": 8.0}, "spread_in_decades": 0.5, "rate_over_that_with_D_for_every_moving_H": 2.4}}, "electrons_in_HSE06": {"gap of amorphous InGaZnO₄, eV": 2.62, "start": {"iao_charges": {"H246": -0.22, "In39": 1.12, "In23": 1.22, "In34": 1.31, "O180": -0.87}, "localised orbitals over the valence edge of amorphous InGaZnO₄": [{"eV": 3.96, "spin": "both", "filling": 0.0, "largest_shares": {"In23": 0.11, "H246": 0.07, "In39": 0.07, "O98": 0.04}}]}, "top": {"iao_charges": {"H246": 0.12, "In39": 1.29, "In23": 1.26, "In34": 0.76, "O180": -0.85}, "localised orbitals over the valence edge of amorphous InGaZnO₄": [{"eV": 0.76, "spin": "both", "filling": 1.0, "largest_shares": {"H246": 0.28, "In34": 0.23, "O180": 0.17, "O199": 0.06}}, {"eV": 4.35, "spin": "both", "filling": 0.0, "largest_shares": {"In39": 0.14, "In23": 0.08, "O117": 0.05, "O180": 0.04}}]}, "end": {"iao_charges": {"H246": 0.36, "In39": 0.91, "In23": 1.23, "In34": 0.89, "O180": -0.84}, "localised orbitals over the valence edge of amorphous InGaZnO₄": [{"eV": -0.09, "spin": "both", "filling": 1.0, "largest_shares": {"In34": 0.2, "In39": 0.17, "O180": 0.06, "O228": 0.06}}, {"eV": 3.86, "spin": "both", "filling": 0.0, "largest_shares": {"In23": 0.12, "In34": 0.07, "In39": 0.07, "O75": 0.04}}]}}, "ends_in_HSE06": {"start": [{"atom": "H246", "bonds_angstrom": {"In39": 1.833}}, {"atom": "In39", "bonds_angstrom": {"H246": 1.833, "O117": 2.113, "O228": 2.158, "O90": 2.16, "O180": 2.179}}, {"atom": "In23", "bonds_angstrom": {"O75": 1.97, "O98": 2.037, "O81": 2.087, "O204": 2.248}, "bond_angles_degrees": [75.1, 88.0, 89.5, 96.3, 100.2, 162.0]}, {"atom": "In34", "bonds_angstrom": {"O210": 1.978, "O199": 2.175, "O180": 2.178, "O185": 2.196, "O103": 2.304}}, {"atom": "O180", "bonds_angstrom": {"Si170": 1.687, "In34": 2.178, "In39": 2.179}, "bond_angles_degrees": [103.3, 121.1, 133.9]}], "end": [{"atom": "H246", "bonds_angstrom": {"O180": 1.019}}, {"atom": "In39", "bonds_angstrom": {"O117": 2.134, "O90": 2.202, "O228": 2.208, "O180": 2.247, "In34": 2.912}}, {"atom": "In23", "bonds_angstrom": {"O75": 1.956, "O98": 2.031, "O81": 2.077, "O204": 2.158}, "bond_angles_degrees": [78.8, 90.3, 93.9, 97.2, 105.4, 157.3]}, {"atom": "In34", "bonds_angstrom": {"O210": 2.012, "O199": 2.182, "O185": 2.215, "In39": 2.912}, "bond_angles_degrees": [87.2, 88.1, 100.9, 103.0, 120.1, 148.5]}, {"atom": "O180", "bonds_angstrom": {"H246": 1.019, "Si170": 1.66, "In39": 2.247}, "bond_angles_degrees": [107.4, 117.5, 134.7]}]}, "near_atoms_in_HSE06_angstrom": {"start": {"H246": [1.8, -0.47, 1.5], "O180": [-0.53, -0.14, 0.12], "In34": [1.08, 1.06, -0.73], "Si170": [-2.13, 0.07, -0.37], "In39": [0.54, -1.75, 1.13], "O94": [-2.08, 1.56, -1.05], "O103": [-0.16, 2.81, 0.12], "O199": [2.5, -0.49, -1.27], "O124": [-2.47, -1.21, -1.29], "O228": [1.96, -2.99, 0.08], "Zn51": [-0.37, 1.91, 3.02], "O210": [1.08, 1.95, -2.5], "O117": [-0.64, -2.1, 2.85], "O185": [2.56, 2.24, 0.38], "O198": [-3.33, -0.02, 0.76], "O239": [1.54, -0.54, -3.74], "Ga8": [1.35, 3.62, 0.91], "O201": [-2.26, 0.98, 3.08], "Zn57": [-1.31, -0.53, 3.94], "In21": [3.75, -2.24, -0.59], "Si158": [2.86, -0.56, -2.87], "O213": [-2.78, 2.95, 1.0], "In23": [3.97, 0.01, 2.22], "O90": [-0.27, -3.7, 0.71], "O75": [4.6, -1.46, 1.07], "Ga6": [-3.96, 1.25, 2.11], "Si155": [0.99, -4.31, -0.1], "Ga3": [0.58, -3.0, 4.0], "O88": [2.05, -1.91, 4.13], "Zn59": [-1.97, -3.6, 2.18], "O98": [3.21, 1.05, 3.8], "O82": [3.59, -2.05, -2.97]}, "top, those over 0.1 Å from the start": {"H246": [0.0, 0.0, 0.0], "O180": [-1.11, -0.64, 0.31], "In34": [1.36, 0.91, -0.87], "Si170": [-2.45, 0.08, -0.38], "In39": [-0.53, -2.62, 0.65], "O94": [-2.13, 1.62, -0.84], "O103": [-0.39, 3.0, 0.48], "O199": [2.97, -0.62, -1.33], "O124": [-2.81, -0.92, -1.61], "O228": [1.53, -3.13, 0.01], "Zn51": [-0.47, 2.0, 2.89], "O210": [1.46, 2.28, -2.32], "O117": [-0.73, -2.23, 2.7], "O185": [2.7, 2.29, 0.54], "O198": [-3.67, 0.04, 0.71], "O239": [1.51, -0.43, -3.39], "Ga8": [1.32, 3.52, 0.95], "O201": [-2.38, 1.06, 3.02], "Zn57": [-1.42, -0.48, 3.78], "In21": [3.47, -2.34, -0.3], "Si158": [3.07, -0.57, -2.96], "O213": [-3.05, 3.03, 1.09], "In23": [3.98, 0.21, 2.31], "O90": [-0.38, -4.66, 0.49], "O75": [4.28, -1.47, 1.34], "Ga6": [-4.03, 1.48, 2.03], "Si155": [1.04, -4.71, -0.25], "Ga3": [0.54, -2.95, 3.91], "O88": [1.97, -1.83, 4.19], "Zn59": [-2.48, -3.19, 3.11], "O98": [3.1, 1.1, 3.91], "O82": [3.67, -1.92, -3.53]}, "end, those over 0.1 Å from the start": {"H246": [-1.81, 0.2, 1.68], "O180": [-1.5, -0.23, 0.81], "In34": [1.34, 0.71, -0.62], "Si170": [-2.64, 0.11, -0.35], "In39": [0.31, -1.55, 0.9], "O94": [-2.28, 1.54, -1.01], "O103": [-0.45, 2.83, 0.38], "O199": [2.9, -0.63, -1.36], "O124": [-2.65, -1.19, -1.29], "O228": [1.88, -2.98, 0.27], "Zn51": [-0.34, 1.98, 2.92], "O210": [1.14, 1.96, -2.19], "O117": [-0.56, -2.01, 2.79], "O198": [-3.98, 0.12, 0.57], "O239": [1.44, -0.51, -3.48], "Ga8": [1.17, 3.6, 0.84], "O201": [-2.32, 0.94, 2.92], "In21": [3.68, -2.31, -0.44], "Si158": [2.97, -0.63, -2.99], "O213": [-3.1, 2.94, 0.99], "In23": [4.0, 0.05, 2.36], "O90": [-0.43, -3.61, 0.64], "O75": [4.43, -1.52, 1.28], "Ga6": [-4.17, 1.42, 2.03], "Si155": [0.89, -4.25, -0.06], "Ga3": [0.64, -2.9, 3.93], "O88": [2.1, -1.8, 4.11], "O98": [3.18, 1.1, 3.89], "O82": [3.59, -2.05, -3.39]}}, "other_routes_in_r²SCAN": ["Its top lies 0.54 eV over the given one's."], "run_times": ["r²SCAN relaxation in our DFT code (245 atoms): 102 s on 16 vCPUs (AMD EPYC).", "r²SCAN single point with a search for lower states in our DFT code, 4 runs (245 atoms): 119 to 142 s each on 16 vCPUs (AMD EPYC).", "sketches of the reaction's routes from a model of springs: 3 s on 2 vCPUs (AMD EPYC).", "searches for saddles and their ends with a learned potential, and not DFT (245 atoms): 56 s on one shared H100.", "r²SCAN single point in our DFT code, 4 runs (245 atoms): 37 to 45 s each on 16 vCPUs (AMD EPYC).", "r²SCAN relaxation of a reaction's end in our DFT code, 8 runs (245 atoms): 71 to 199 s each on 16 vCPUs (AMD EPYC, Intel Xeon).", "r²SCAN elastic band in our DFT code, 2 runs (245 atoms): 1,127 to 1,261 s each on 16 vCPUs (AMD EPYC).", "HSE06 relaxation in our DFT code (245 atoms): 22 s on one H200.", "HSE06 single point with a search for lower states in our DFT code, 4 runs (245 atoms): 35 to 39 s each on one H200.", "HSE06 relaxation of a reaction's end in our DFT code (245 atoms): 17 s on one H200.", "HSE06 relaxation of a reaction's end in our DFT code (245 atoms): 16 s on one H100.", "HSE06 elastic band in our DFT code (245 atoms): 133 s on one H200.", "HISS single point with a search for lower states in our DFT code, 3 runs (245 atoms): 57 to 61 s each on one H200.", "HISS single point with a search for lower states in our DFT code (245 atoms): 59 s on one H100.", "r²SCAN displacements of hydrogen in our DFT code, 3 runs (245 atoms): 121 to 141 s each on 16 vCPUs (AMD EPYC)."]}